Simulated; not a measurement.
{"formula": "SrPdSi", "space_group": "P2_13", "property": "orbital make-up of the electronic states", "method": {"name": "r²SCAN, with Löwdin's projections of the states", "program": "our DFT code", "known_error": "In our tests on 61 crystals, our DFT code and VASP agreed within 0.05 eV on a centre and 1 point on a share nine times in ten, but another choice of orbitals often changes a share by 10 to 60% of itself, and typically moves a centre by 0.1 eV, or by 0.3 for an early metal's d and 0.7 for a metal's p."}, "notes": ["Our DFT code projects the states on free atoms' orbitals, made orthogonal by Löwdin's method, and our own script averages over energy, so counts and shares are approximate.", "A shell's centre is the mean energy of the middle 80% of its filled states, over all its element's atoms, and its marks are the means around their 10% and 90% points. Its count includes its share of the bonds, so a formally empty shell has one too.", "Energies are from the Fermi level, and states are counted down to −12 eV, or −17 for Si 3p. A shell may have gaps between its marks, so its centre is a mean and needn't be a level. Weight in a distant band can pull a mark far out, and the centre too.", "Densities of states are of both spins, and are converged to about 5%, except beside narrow peaks and in dips. Those at the Fermi level are averaged over about 0.1 eV, so beside a steep edge they take in its tail.", "The rest of the states lies in shells that aren't named, such as most elements' outer s, or in no orbital, as between the atoms. Most metals' empty p shells aren't projected on, so their neighbours' counts and shares take in part of that weight.", "The empty d shell of Sr is projected on for the shares, and not for the counts.", "The d shell of Sr is wide enough to take in part of the neighbours' states, so its weight at the Fermi level can be too high."], "caution": "The crystal's structure or ground state is in some doubt; see the notes after the results.", "structure": {"cell": {"a": 6.527}, "sites": [["Sr", "4a", 0.1195, 0.1195, 0.1195], ["Pd", "4a", 0.8405, 0.8405, 0.8405], ["Si", "4a", 0.4117, 0.4117, 0.4117]], "relaxed_in": "r²SCAN", "starting_structure": "a calculated one from the Materials Project"}, "values": {"filled_shells": {"Pd 4d": {"electrons_per_atom": 9.4, "centre_eV": -3.78, "lower_mark_eV": -5.0, "upper_mark_eV": -2.5}, "Si 3p": {"electrons_per_atom": 3.3, "centre_eV": -2.52, "lower_mark_eV": -4.8, "upper_mark_eV": -0.5}}, "states_at_the_fermi_level_per_eV_per_atom": 0.2, "mean_states_per_eV_per_atom_in_ranges_from_the_fermi_level": {"−1.5 to 0 eV": 0.48, "−0.3 to 0 eV": 0.24, "0 to 0.3 eV": 0.19, "0 to 1.5 eV": 0.39}, "shares_at_the_fermi_level_percent": {"Si 3p": 44, "Sr 4d": 31, "Pd 4d": 15, "the rest": 11}, "states_at_the_fermi_level_per_eV_per_atom_of_its_element": {"Sr 4d": 0.18, "Pd 4d": 0.087, "Si 3p": 0.26}}, "ground_state": {"method": "r²SCAN", "program": "our DFT code", "energy_above_hull_meV_per_atom": 0, "magnetic_order": "none"}, "notes_on_the_results": {"notes": ["Within 1.5 eV of the Fermi level the density of states, per eV and atom and averaged over about 0.1 eV, is highest (0.94) at +0.60 eV. It stays above half of that from +0.43 to +0.72 eV. Within 1.5 eV of the Fermi level it is lowest (0.15) at +0.85 eV.", "The remaining notes are on the crystal's structure and ground state.", "Learned potentials relaxed some other structures of this formula and put them higher, and DFT didn't calculate them, so one may still be lower."]}, "run_times": {"this_property": ["Our DFT code, r²SCAN single point with density of states, 2 runs (12 atoms, 6×6×6 k-mesh, 10×10×10 k-mesh for the density of states): 18 to 28 s each on 16 vCPUs.", "Of these, the runs added for the analysis of the shells used 4.8 vCPU-minutes.", "Of these, the runs added for the analysis of the Fermi level used 7.5 vCPU-minutes."]}}